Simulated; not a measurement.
{"formula": "ZnAl4", "space_group": "I4/m", "property": "plasma frequency and Fermi velocity", "method": {"name": "r²SCAN", "program": "The DFT code and BoltzTraP2 26.3.1", "known_error": "In our tests on 28 metals, its plasma frequencies missed the measured ones by 13% in the median and were mostly too high, most of all in the magnets Fe and FeSn, at 1.7 and 2.6 times the measured."}, "notes": ["BoltzTraP2 interpolated the bands from 1155 irreducible k-points. The sums over the Fermi surface are at 300 K, without spin–orbit coupling. The plasma frequency is Drude's, unscreened. All electrons are taken to have one mean free path λ, which isn't calculated. Correlations that make electrons heavier are left out."], "caution": "The crystal's structure or ground state is in some doubt; see the notes after the results.", "values": {"plasma_frequency_eV": 11.34, "rms_fermi_velocity_1e5_m_per_s": 15.4, "resistivity_times_mean_free_path_1e-16_ohm_m2": 6.11, "lowest_plasma_frequency_eV": 11.04, "highest_plasma_frequency_eV": 11.93, "resistivity_times_mean_free_path_along_best_axis_1e-16_ohm_m2": 5.59, "resistivity_times_mean_free_path_along_worst_axis_1e-16_ohm_m2": 6.41}, "structure": {"cell": {"a": 6.303, "c": 3.967}, "sites": [["Zn", "2a", 0, 0, 0], ["Al", "8h", 0.2004, 0.3991, 0]], "relaxed_in": "r²SCAN", "starting_structure": "a calculated one from the Alexandria database"}, "ground_state": {"method": "r²SCAN", "program": "dft", "energy_above_hull_meV_per_atom": 31, "magnetic_order": "none"}, "notes_on_the_results": {"notes": ["The plasma frequency is 11.04 eV in the ab plane and 11.93 along c, with a root mean square of 11.34. On their own k-mesh, these sums have 0.33 states per eV and atom at the Fermi level.", "The resistivity times λ is 6.41 × 10⁻¹⁶ Ω m² in the ab plane and 5.59 along c, with a harmonic mean of 6.11.", "The remaining notes are on the crystal's structure and ground state.", "Another structure of this formula, one from Alexandria in space group R-3m, lies 13 meV per atom below the crystal."]}, "run_times": {"this_property": ["r²SCAN single point with band energies, 4 runs (5 atoms, 640 k-points): from 10 s (bands at 168 k-points) to 19 s (bands at 320 k-points) on 4 vCPUs (Intel Xeon), summing to 56 s.", "r²SCAN single point with band energies (5 atoms, 640 k-points, bands at 1,155 k-points): 4 s on 16 vCPUs (AMD EPYC).", "BoltzTraP2, band interpolation and Boltzmann transport, 3 runs (5 atoms, 4 bands): from 9 s (352 irreducible k-points) to 18 s (1,155 irreducible k-points) on 4 vCPUs (AMD EPYC), summing to 37 s.", "Together these used 7.3 vCPU-minutes."]}}